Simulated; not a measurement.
{"material": "amorphous SiO₂/largely crystalline HfO₂ with an oxide layer of 50% Ga and 50% Lu", "family": "dipole layers between amorphous silica and largely crystalline hafnia", "design": {"dopant": "Ga", "codopant": "Lu", "share": 50}, "added_cations_1e14_per_cm2": {"Ga": 3.63, "Lu": 3.63}, "method": "Learned potentials made this structure. NEP89 quenched the two films, and PET-MAD relaxed them, and then, with every mass set to 25 u, melted the middle of the stack at 5000 K, held it at 3200 K for 4.5 ps, cooled it to 1400 K in 9 ps and then to 100 K, and relaxed it. r²SCAN at 500 eV (PAW, Γ point, dipole correction) then relaxed it for up to 12 steps, towards 0.12 eV/Å. Atoms tagged 0 stayed where the potentials put them, and those tagged 2 moved as one body. The undoped stacks' and crystalline oxides' values were calculated beforehand in the DFT code, with the same PAW files. A threshold shift is the vacuum step of a blank, which is the same stack with a layer of HfO₂, less this stack's.", "check_against_measurements": "This method missed its check: for six elements, differences between mean shifts were 0.32 V off, where 0.25 was allowed and predicting no change gives 0.44. That supports a large change's direction, and not its size. The other quantities are unchecked. No measured shift was compared for Ga. No measured shift was compared for Lu.", "limits": "There is no silicon channel, gate metal or fixed charge, and the layer was put at the interface by hand. The potentials have no explicit long-range electrostatics. PET-MAD's energies favour large dipoles more than r²SCAN's do, so it probably exaggerates differences between layers. The slab's free faces can set its gap. The melt's height is fixed by an assumed volume for each oxide, which the added thickness mostly repeats.", "note": "This is one small glass. Its step scatters from glass to glass by 0.6 to 1.2 V, depending on the layer, so only the mean of many is a prediction. A state's shares are as the DFT code divides it among the atoms, and another division would give other shares.", "zero_of_the_shifts": "The blank only adds HfO₂ to HfO₂, which should shift nothing, yet its vacuum step lies 0.26 ± 0.05 V from that of the stack with no layer, for an unknown cause. So the zero of these shifts is unsure by about that much, and those from the blank were mostly more negative than the measured ones.", "threshold_shift_of_all_cells_V": {"mean": 0.022, "standard_error": 0.071, "cells": 127, "mean_from_the_stack_with_no_layer": 0.288}, "r2SCAN": {"vacuum_step_hafnia_less_silica_eV": -2.147, "slab_gap_eV": 3.75, "highest_filled_state_shares": {"O": 0.91, "Si": 0.02, "Hf": 0.0, "Lu": 0.05, "Ga": 0.01}, "lowest_empty_state_shares": {"O": 0.45, "Si": 0.0, "Hf": 0.49, "Lu": 0.01, "Ga": 0.05}, "threshold_shift_V": 0.752, "largest_force_left_eV_per_angstrom": 0.177, "dopants": {"Ga": {"effective_coordination_number": 3.87, "oxygen_bond_angstrom": 1.838, "share_of_its_oxygens_on_Si": 0.29, "share_of_its_oxygens_on_Hf": 0.64}, "Lu": {"effective_coordination_number": 4.82, "oxygen_bond_angstrom": 2.163, "share_of_its_oxygens_on_Si": 0.35, "share_of_its_oxygens_on_Hf": 0.7}}, "Si_O_Si_bridges": 41, "oxygens_on_one_Si": 14, "O_O_bonds": 0}, "structure_from_the_learned_potentials": {"cell_angstrom": [10.5, 10.5, 29.0], "elements": "O O Si O Si O O O O O Si Si O O O O O O O Si O O Si O O O O O Si O O O O Si O Si O Si O O Si O O O Si O O O Si O Si Si Si Si Si O O O O O O O O O Si Si Si Si O Si O Si O O O Hf O O O O O O O Hf Hf O O O O O Hf Hf O O O O O O Hf Hf O O Hf O Hf O O Hf Hf O Hf Hf O O Hf O Hf O O Hf O O O O O O Hf O Hf O O Hf O O O Hf O Hf Hf O O Hf Hf O Lu O O O Lu O O O Ga O O Ga Lu Ga O O Ga Lu O O", "tags": "11101100100001111100010011001010101110101001101101000000001100000111111121221212111222211121221111211111122112211222122221212222112211121122211211111111111111111111", "positions_angstrom": [[3.779, 1.086, 12.269], [10.219, 4.604, 9.56], [1.24, 0.698, 9.336], [2.556, 7.418, 8.774], [2.492, 1.935, 11.896], [8.47, 2.129, 13.684], [2.048, 0.667, 7.947], [3.734, 3.728, 6.014], [1.29, 9.644, 9.872], [0.396, 8.59, 7.73], [4.088, 7.032, 8.424], [5.14, 9.681, 6.895], [4.251, 5.845, 7.336], [3.916, 2.884, 16.351], [1.725, 7.674, 19.022], [7.218, 4.194, 12.67], [0.234, 7.236, 9.971], [0.855, 5.423, 11.778], [7.866, 5.01, 7.625], [4.957, 4.532, 6.698], [5.914, 10.472, 8.096], [8.24, 10.443, 9.308], [1.022, 4.642, 8.587], [4.654, 8.32, 7.634], [6.819, 0.357, 12.657], [6.491, 8.798, 10.254], [7.579, 8.41, 7.925], [7.849, 2.363, 8.364], [6.88, 9.722, 16.115], [9.134, 9.117, 5.853], [1.264, 1.715, 12.937], [1.551, 3.405, 7.676], [7.078, 4.338, 10.01], [1.189, 8.236, 9.078], [9.398, 10.271, 13.028], [10.262, 5.842, 10.659], [4.889, 8.292, 12.212], [7.139, 3.821, 8.444], [3.428, 6.007, 11.789], [9.204, 5.132, 5.482], [2.358, 4.958, 11.282], [6.347, 9.361, 5.819], [3.873, 10.435, 6.222], [2.252, 4.912, 9.63], [8.321, 0.912, 12.576], [7.524, 7.031, 5.738], [6.349, 6.36, 11.759], [10.29, 1.388, 9.068], [2.306, 0.413, 6.364], [1.994, 1.619, 10.389], [7.704, 5.474, 6.076], [7.001, 9.549, 8.92], [0.225, 5.644, 5.869], [2.143, 3.384, 6.134], [7.676, 8.526, 6.3], [5.615, 3.677, 7.915], [6.231, 4.824, 5.67], [2.024, 1.841, 5.63], [4.932, 6.813, 9.749], [8.599, 1.683, 11.108], [0.423, 7.21, 5.413], [0.58, 5.734, 7.463], [1.295, 9.807, 5.698], [1.266, 4.502, 5.305], [0.193, 8.676, 6.138], [5.642, 7.622, 10.958], [7.381, 5.137, 11.379], [8.733, 1.449, 9.497], [8.8, 5.907, 11.305], [7.585, 3.412, 14.043], [6.166, 3.041, 14.777], [5.317, 3.688, 15.994], [9.188, 6.911, 21.861], [3.002, 0.403, 15.043], [7.438, 9.664, 23.634], [5.691, 8.375, 23.255], [6.183, 3.574, 17.412], [2.192, 4.391, 21.671], [9.362, 8.174, 18.34], [3.942, 1.981, 23.693], [7.389, 3.157, 19.603], [2.798, 3.536, 11.892], [2.462, 7.505, 16.572], [9.194, 3.132, 23.259], [0.44, 0.547, 22.16], [5.696, 4.383, 21.674], [0.444, 1.981, 23.688], [7.271, 0.774, 16.305], [5.601, 0.821, 18.277], [9.202, 0.585, 18.152], [9.189, 8.376, 23.253], [7.393, 1.664, 18.123], [3.935, 9.665, 23.629], [7.439, 7.224, 23.681], [8.886, 5.666, 17.811], [1.264, 2.661, 15.911], [1.618, 2.553, 18.67], [5.636, 6.233, 18.223], [7.44, 5.792, 22.154], [7.5, 7.164, 18.4], [7.413, 0.4, 19.957], [0.457, 10.4, 20.023], [5.581, 9.604, 19.478], [0.427, 5.098, 19.869], [2.3, 9.506, 19.594], [3.937, 7.226, 23.68], [3.94, 4.421, 23.626], [2.306, 4.194, 19.578], [0.413, 1.398, 17.424], [0.436, 9.666, 23.625], [3.938, 5.794, 22.154], [3.464, 9.277, 15.975], [6.721, 8.922, 17.578], [7.444, 1.979, 23.695], [3.941, 0.547, 22.167], [0.442, 4.422, 23.622], [3.669, 7.025, 18.466], [5.694, 9.634, 21.676], [2.191, 6.914, 21.857], [5.694, 3.129, 23.261], [2.193, 1.661, 21.872], [2.017, 0.072, 17.747], [5.69, 6.908, 21.864], [4.072, 8.234, 20.067], [2.188, 9.637, 21.671], [9.192, 4.386, 21.671], [2.193, 3.133, 23.257], [5.693, 1.658, 21.879], [2.446, 4.398, 15.956], [9.397, 3.075, 17.755], [9.191, 1.662, 21.875], [7.442, 0.544, 22.168], [7.511, 5.662, 19.976], [3.839, 0.333, 20.022], [3.9, 5.583, 20.039], [2.189, 8.378, 23.25], [8.043, 8.919, 15.358], [5.702, 4.439, 19.405], [0.439, 5.796, 22.149], [7.445, 4.42, 23.629], [9.184, 9.637, 21.674], [9.047, 4.378, 19.477], [9.052, 9.674, 19.605], [0.44, 7.226, 23.676], [4.973, 10.223, 13.156], [4.15, 9.018, 17.865], [4.63, 5.08, 15.466], [3.253, 8.174, 14.239], [4.347, 6.424, 13.505], [0.561, 5.236, 16.301], [7.297, 8.352, 19.943], [2.712, 5.172, 17.832], [9.613, 9.539, 14.684], [8.374, 4.402, 15.041], [2.365, 5.584, 14.33], [9.448, 4.42, 16.43], [0.42, 7.093, 17.398], [1.71, 7.227, 14.722], [4.139, 3.165, 19.452], [0.161, 8.01, 15.181], [1.431, 1.255, 14.624], [3.663, 1.594, 18.127], [5.413, 9.542, 15.34], [0.11, 0.36, 15.627]]}, "structure_after_r2SCAN": {"cell_angstrom": [10.5, 10.5, 29.0], "elements": "O O Si O Si O O O O O Si Si O O O O O O O Si O O Si O O O O O Si O O O O Si O Si O Si O O Si O O O Si O O O Si O Si Si Si Si Si O O O O O O O O O Si Si Si Si O Si O Si O O O Hf O O O O O O O Hf Hf O O O O O Hf Hf O O O O O O Hf Hf O O Hf O Hf O O Hf Hf O Hf Hf O O Hf O Hf O O Hf O O O O O O Hf O Hf O O Hf O O O Hf O Hf Hf O O Hf Hf O Lu O O O Lu O O O Ga O O Ga Lu Ga O O Ga Lu O O", "tags": "11101100100001111100010011001010101110101001101101000000001100000111111121221212111222211121221111211111122112211222122221212222112211121122211211111111111111111111", "positions_angstrom": [[3.55, 1.032, 12.395], [10.236, 4.575, 9.565], [1.214, 0.682, 9.319], [2.556, 7.418, 8.774], [2.373, 1.983, 11.912], [8.192, 2.311, 13.708], [2.048, 0.667, 7.947], [3.734, 3.728, 6.014], [1.292, 9.639, 9.878], [0.396, 8.59, 7.73], [4.088, 7.032, 8.424], [5.14, 9.681, 6.895], [4.251, 5.845, 7.336], [3.554, 3.563, 16.264], [1.339, 8.343, 18.9], [7.014, 4.252, 12.577], [0.257, 7.212, 9.99], [0.915, 5.362, 11.766], [7.866, 5.01, 7.625], [4.957, 4.532, 6.698], [5.914, 10.472, 8.096], [8.175, 10.481, 9.433], [1.022, 4.642, 8.587], [4.654, 8.32, 7.634], [6.778, 0.626, 12.306], [6.408, 8.846, 10.232], [7.579, 8.41, 7.925], [7.849, 2.363, 8.364], [6.662, 10.343, 16.036], [9.134, 9.117, 5.853], [1.126, 1.941, 12.945], [1.551, 3.405, 7.676], [7.09, 4.385, 9.977], [1.189, 8.236, 9.078], [9.323, 10.602, 12.934], [10.305, 5.8, 10.675], [4.852, 8.308, 12.139], [7.139, 3.821, 8.444], [3.464, 5.988, 11.789], [9.204, 5.132, 5.482], [2.412, 4.939, 11.244], [6.347, 9.361, 5.819], [3.873, 10.435, 6.222], [2.278, 4.919, 9.602], [8.251, 1.225, 12.453], [7.524, 7.031, 5.738], [6.502, 6.497, 11.668], [10.263, 1.317, 8.982], [2.306, 0.413, 6.364], [1.885, 1.622, 10.416], [7.704, 5.474, 6.076], [7.001, 9.549, 8.92], [0.225, 5.644, 5.869], [2.143, 3.384, 6.134], [7.676, 8.526, 6.3], [5.615, 3.677, 7.915], [6.231, 4.824, 5.67], [2.024, 1.841, 5.63], [4.926, 6.779, 9.741], [8.677, 1.956, 11.031], [0.423, 7.21, 5.413], [0.58, 5.734, 7.463], [1.295, 9.807, 5.698], [1.266, 4.502, 5.305], [0.193, 8.676, 6.138], [5.643, 7.615, 10.91], [7.393, 5.182, 11.336], [8.734, 1.482, 9.47], [8.876, 5.818, 11.382], [7.326, 3.635, 14.024], [5.868, 3.45, 14.767], [5.019, 4.242, 15.903], [8.742, 7.559, 21.808], [2.638, 1.044, 15.522], [6.992, 10.311, 23.582], [5.245, 9.022, 23.202], [5.838, 4.178, 17.346], [1.746, 5.039, 21.618], [8.975, 8.784, 18.321], [3.496, 2.629, 23.64], [6.97, 3.822, 19.571], [2.874, 3.519, 11.835], [2.242, 8.139, 16.456], [8.748, 3.78, 23.206], [-0.006, 1.195, 22.108], [5.25, 5.03, 21.621], [-0.002, 2.629, 23.635], [6.968, 1.396, 16.275], [5.18, 1.482, 18.185], [8.792, 1.234, 18.15], [8.743, 9.023, 23.2], [6.975, 2.315, 18.097], [3.489, 10.313, 23.576], [6.993, 7.871, 23.628], [8.43, 6.295, 17.696], [0.873, 3.305, 15.82], [1.2, 3.314, 18.52], [5.227, 6.866, 18.147], [6.994, 6.44, 22.102], [7.085, 7.808, 18.335], [6.968, 1.052, 19.907], [-0.014, 11.026, 20.057], [5.152, 10.281, 19.41], [-0.004, 5.772, 19.822], [1.84, 10.165, 19.569], [3.491, 7.873, 23.628], [3.494, 5.068, 23.574], [1.896, 4.875, 19.503], [-0.041, 2.072, 17.384], [-0.01, 10.314, 23.572], [3.492, 6.442, 22.102], [3.379, 9.823, 15.794], [6.362, 9.552, 17.466], [6.998, 2.627, 23.643], [3.494, 1.195, 22.114], [-0.004, 5.07, 23.569], [3.286, 7.701, 18.384], [5.248, 10.281, 21.623], [1.745, 7.561, 21.804], [5.248, 3.777, 23.208], [1.747, 2.309, 21.82], [1.443, 0.797, 17.922], [5.244, 7.555, 21.812], [3.658, 8.91, 19.971], [1.741, 10.285, 21.618], [8.746, 5.034, 21.618], [1.747, 3.781, 23.204], [5.247, 2.306, 21.827], [2.027, 5.005, 15.944], [8.987, 3.723, 17.741], [8.745, 2.309, 21.822], [6.996, 1.192, 22.115], [7.103, 6.335, 19.916], [3.406, 0.99, 19.957], [3.483, 6.247, 19.984], [1.743, 9.025, 23.197], [7.84, 9.514, 15.341], [5.271, 5.072, 19.33], [-0.007, 6.444, 22.096], [6.998, 5.067, 23.576], [8.738, 10.284, 21.622], [8.621, 5.046, 19.414], [8.617, 10.308, 19.556], [-0.006, 7.874, 23.624], [5.047, 10.302, 12.872], [3.798, 9.701, 17.748], [4.503, 5.679, 15.355], [3.045, 8.745, 14.061], [4.055, 6.78, 13.518], [0.167, 5.857, 16.293], [6.848, 9.012, 19.865], [2.329, 5.856, 17.761], [9.412, 10.099, 14.654], [8.151, 4.69, 14.923], [2.049, 6.177, 14.324], [9.054, 5.032, 16.38], [0.043, 7.766, 17.299], [1.503, 7.876, 14.666], [3.715, 3.823, 19.299], [-0.058, 8.608, 15.168], [1.17, 1.817, 14.695], [3.196, 2.183, 17.97], [5.281, 10.112, 15.118], [-0.243, 0.982, 15.622]]}, "run_times": ["melt and quench of 2 cells with the learned potential PET-MAD, 64 runs (164 atoms): 2,019 to 6,539 s each on 4 vCPUs (AMD EPYC, Intel Xeon).", "r²SCAN relaxation, 128 runs (164 atoms): 152 to 1,283 s each on 16 vCPUs (AMD EPYC, Intel Xeon).", "HSE06 single point, 3 runs (164 atoms): 629 to 732 s each on 16 vCPUs (AMD EPYC)."]}